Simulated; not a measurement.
{"formula": "Mn2I3Br", "space_group": "P3m1", "property": "refractive index and optical absorption", "method": {"name": "r²SCAN+U+rVV10 by independent particles, moved to HSE06's gap, without excitons, local fields, phonons or spin–orbit coupling", "program": "dft", "known_error": "We have no test on magnets, and in our tests on 54 other crystals with direct gaps over 1.2 eV, it missed the refractive index measured below the gap by 3% on average."}, "notes": ["In a magnet one shift for all transitions is crude, and those within an ion's own shell, which colour many such crystals, are missing. Local fields would lower the index and the absorption most for light polarised perpendicular to its layers. In our tests on four layered semiconductors, that index less the one within the layers was 0.2 to 0.6 too high, so a large birefringence may be half the real one, and a small one many times too small or of the wrong sign. If p, d or f levels of I form a band edge, spin–orbit coupling mixes them, which can brighten a weak or forbidden transition, though not one that parity forbids, and can shrink the spread between polarisations.", "Spin–orbit coupling, which is left out, narrows the band gap by an estimated 0.32 eV, and may move the onsets by as much. A solar cell's efficiency could be far from this one.", "The onsets share the error of HSE06's gap. We have no test on such magnets, and in our tests on 44 magnetic insulators of 3d metals HSE06 missed the measured gap by 0.7 eV on average.", "The remaining notes are on the crystal's structure and ground state.", "In our tests on five chlorides and bromides, the gap in r²SCAN with a U was up to 1.5 eV too narrow.", "With spin–orbit coupling a gap in r²SCAN+U+rVV10 is usually too narrow, so it needn't be nearer the real one than the gap without.", "r²SCAN+U+rVV10 can choose the wrong magnetic order, or give one to a crystal that really has none."], "values": {"refractive_index_at_long_wavelengths": 2.13, "electronic_permittivity": 4.53, "refractive_index_at_589_nm": 2.21, "refractive_index_at_589_nm_by_polarisation": {"across c": 2.23, "along c": 2.16}, "birefringence_at_long_wavelengths": 0.055, "birefringence_at_589_nm": 0.066, "abbe_number": 20, "onset_of_direct_absorption_at_1_per_μm_eV": 3.99, "onset_above_band_gap_eV": 0.86, "onset_of_direct_absorption_at_10_per_μm_eV": 4.42, "direct_absorption_at_589_nm_per_μm": 0, "efficiency_of_an_ideal_solar_cell_0.5_μm_thick_by_direct_absorption_percent": 0.1}, "structure": {"cell": {"a": 4.083, "c": 13.379}, "sites": [["Mn", "1a", 0, 0, 0], ["Mn", "1b", "1/3", "2/3", 0.4824], ["I", "1a", 0, 0, 0.3563], ["I", "1b", "1/3", "2/3", 0.8732], ["I", "1c", "2/3", "1/3", 0.6091], ["Br", "1c", "2/3", "1/3", 0.1062]], "relaxed_in": "r²SCAN+U+rVV10 (U = 1.7 eV on Mn)", "starting_structure": "a calculated one, made by putting other elements into a structure from the Materials Project or the Crystallography Open Database and relaxing it with the learned potential PET-OMat"}, "ground_state": {"method": "r²SCAN+U+rVV10", "program": "dft", "energy_above_hull_meV_per_atom": 12, "magnetic_order": "ferrimagnetic"}, "notes_on_the_results": {"notes": ["Every transition is moved up by 0.50 eV, which makes the least direct gap 3.51 eV, as in HSE06. The band gap in HSE06 is 3.12 eV, and without a phonon or the flip of a spin nothing is absorbed between the two.", "The transition across r²SCAN+U+rVV10's least direct gap, at M, is forbidden or nearly so: its Kane energy 2|p|²/m is under 0.01 eV. The first transition at that point whose mean Kane energy is 1 eV or more lies 1.38 eV higher.", "Direct absorption that is under 1 per μm, but can still matter in a thick piece, begins at the least direct gap of 3.51 eV.", "Some polarisation reaches 1 per μm at 3.83 eV, and at 4.11 eV all of them do, a spread of 0.27 eV. By axis, it is first reached at 4.11 eV across c and 3.83 eV along c.", "Up to 11 eV, the mean ε₂, smoothed by 0.1 eV, has peaks of 7.0 at 6.5 eV and 7.8 at 7.9 eV.", "Sunlight (AM1.5G) offers 1.3 mA/cm² above the band gap of 3.12 eV, of which a film 500 nm thick on a mirror, with no reflection at its front, absorbs 0.1 by direct transitions. With only the radiative loss of a perfect absorber with that gap, a film's efficiency would be 0.1%.", "The remaining notes are on the crystal's structure and ground state.", "The crystal's relaxation began in space group Cm with 6 atoms in the primitive cell, and ended within 0.03 Å of the higher symmetry of space group P3m1.", "Its opposed Mn moments are equal, as in an antiferromagnet, and it counts as ferrimagnetic only because no symmetry relates their sites."]}, "run_times": {"this_property": ["HSE06 single point with band energies (6 atoms, 42 k-points, bands at 4 k-points, spin-polarised): 92 s on 16 vCPUs (AMD EPYC).", "PBEsol+U single point (6 atoms, 12 k-points, spin-polarised): 5 s on 4 vCPUs (Intel Xeon).", "HSE06 single point (6 atoms, 42 k-points, spin-polarised): 41 s on 16 vCPUs (Intel Xeon).", "r²SCAN+U+rVV10 single point with independent-particle optics (6 atoms, 192 k-points, 96-point k-mesh for the optics, 88 bands, k·p interpolation between the k-points, spin-polarised): 38 s on 16 vCPUs (AMD EPYC).", "r²SCAN+U+rVV10 single point with independent-particle optics (6 atoms, 192 k-points, 1 k-point for the optics, 25 empty bands, spin-polarised): 53 s on 16 vCPUs (Intel Xeon).", "Together these used 60 vCPU-minutes."]}}